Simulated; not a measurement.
{"formula": "Er11In6Ge4", "space_group": "I4/mmm", "property": "electric field gradients and quadrupole couplings", "method": {"name": "r²SCAN", "program": "our DFT code", "known_error": "In our tests on 74 crystals, 83 quadrupole couplings of various elements lay typically 10% from the measured ones, and within 25% four times in five, though small ones can be far off."}, "notes": ["The gradients are for atoms at rest. Vzz is the tensor's principal value of largest size. A coupling is the size of eQVzz/h, for the isotope's tabulated quadrupole moment Q (Stone, IAEA, INDC(NDS)-0833, 2021). A site's number counts its element's sites in the structure's order.", "Spin–orbit coupling is left out, which can move the gradients at and beside In. In our tests it moved some heavy elements' by next to nothing, and Bi's in Bi₂Se₃ by over half.", "In our tests on five metals of lanthanides with 4f in the core, each relaxed in both codes, our DFT code's and VASP's gradients at atoms other than the lanthanide and Pt differed by up to a quarter, and small ones and their asymmetries by more.", "Any hyperfine field from the 4f moments of Er is left out.", "The remaining notes are on the crystal's structure and ground state.", "Er is calculated as trivalent, with its 4f electrons held in the core, so their moment and levels are left out. Its PAW file is pslibrary's, regenerated with an added f projector that was set by agreement with VASP."], "caution": "Some of these results are doubtful; see the notes after them.", "structure": {"cell": {"a": 11.355, "c": 16.08}, "sites": [["Er", "4e", 0, 0, 0.3314], ["Er", "8h", 0.1683, 0.1683, 0], ["Er", "16n", 0, 0.25, 0.1872], ["Er", "16n", 0, 0.3459, 0.3987], ["In", "8h", 0.3713, 0.3713, 0], ["In", "16m", 0.2063, 0.2063, 0.3296], ["Ge", "4d", 0, 0.5, 0.25], ["Ge", "4e", 0, 0, 0.1221], ["Ge", "8i", 0.3466, 0, 0]], "relaxed_in": "r²SCAN", "starting_structure": "a calculated one from the Materials Project"}, "values": {"sites": {"Er1": {"Vzz_1e21_V_per_m2": null}, "Er2": {"Vzz_1e21_V_per_m2": null}, "Er3": {"Vzz_1e21_V_per_m2": null}, "Er4": {"Vzz_1e21_V_per_m2": null}, "In1": {"Vzz_1e21_V_per_m2": 3.06, "asymmetry": 0.91, "Vzz_axis": "at right angles to c (towards a neighbouring Er)", "isotope": "115In", "quadrupole_coupling_size_MHz": 57.2, "highest_NQR_line_MHz": 8.86}, "In2": {"Vzz_1e21_V_per_m2": 16.6, "asymmetry": 0.32, "Vzz_axis": "towards a neighbouring In", "isotope": "115In", "quadrupole_coupling_size_MHz": 310, "highest_NQR_line_MHz": 51.3}, "Ge1": {"Vzz_1e21_V_per_m2": -1.13, "asymmetry": 0.0, "isotope": "73Ge", "quadrupole_coupling_size_MHz": 5.36, "highest_NQR_line_MHz": 0.894}, "Ge2": {"Vzz_1e21_V_per_m2": 4.9, "asymmetry": 0.0, "isotope": "73Ge", "quadrupole_coupling_size_MHz": 23.2, "highest_NQR_line_MHz": 3.87}, "Ge3": {"Vzz_1e21_V_per_m2": 3.62, "asymmetry": 0.41, "isotope": "73Ge", "quadrupole_coupling_size_MHz": 17.2, "highest_NQR_line_MHz": 2.82}}}, "ground_state": {"method": "r²SCAN", "program": "our DFT code", "energy_above_hull_meV_per_atom": 0, "magnetic_order_without_4f_moments": "none"}, "notes_on_the_results": {"notes": ["In 10²¹ V/m², Vzz comes out as +4.64 (asymmetry 0.00) at Er1, −19.8 (asymmetry 0.06) at Er2, +4.73 (asymmetry 0.75) at Er3 and +9.0 (asymmetry 0.09) at Er4. That isn't given as a value, since the 4f electrons are frozen as a round shell, which leaves out their own gradient.", "By Löwdin's projections, In1's p orbital along the axis of Vzz holds 0.74 electrons, and the two across it 0.80 each on average; In2's p orbital along the axis of Vzz holds 0.66 electrons, and the two across it 0.95 each on average. These counts move charge from anions to cations, so they compare only between sites with like neighbours, and to about 0.03 electron. In our tests such counts followed large changes of a gradient, but not always those of about 10%.", "At Ge1, Ge2 and Ge3, a coarser mesh of k-points may change the gradient by up to a quarter, or by 0.04 × 10²¹ V/m² where it is small.", "Where the asymmetry is near 1, Vzz's sign and axis say little."]}, "run_times": {"this_property": ["Our DFT code, r²SCAN single point with electric field gradients, 2 runs (42 atoms): 33 s (5×5×5 k-mesh) and 50 s (75 k-points) on 16 vCPUs.", "Our DFT code, r²SCAN single point (42 atoms, 5×5×5 k-mesh): 2.1 min on 16 vCPUs (Intel Xeon).", "Together these used 55 vCPU-minutes."]}}